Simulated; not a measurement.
{"material": "amorphous SiO₂/largely crystalline HfO₂ with an oxide layer of 75% Al and 25% Ce", "family": "dipole layers between amorphous silica and largely crystalline hafnia", "design": {"dopant": "Al", "codopant": "Ce", "share": 25}, "added_cations_1e14_per_cm2": {"Al": 5.44, "Ce": 1.81}, "method": "Learned potentials made this structure. NEP89 quenched the two films, and PET-MAD relaxed them, and then, with every mass set to 25 u, melted the middle of the stack at 5000 K, held it at 3200 K for 4.5 ps, cooled it to 1400 K in 9 ps and then to 100 K, and relaxed it. r²SCAN at 500 eV (PAW, Γ point, dipole correction) then relaxed it for up to 12 steps, towards 0.12 eV/Å. Atoms tagged 0 stayed where the potentials put them, and those tagged 2 moved as one body. The undoped stacks' and crystalline oxides' values were calculated beforehand in the DFT code, with the same PAW files. A threshold shift is the vacuum step of a blank, which is the same stack with a layer of HfO₂, less this stack's.", "check_against_measurements": "This method missed its check: for six elements, differences between mean shifts were 0.32 V off, where 0.25 was allowed and predicting no change gives 0.44. That supports a large change's direction, and not its size. The other quantities are unchecked. Measured with Al alone, in other stacks: +40 mV for each 10¹⁴/cm² (Suarez-Segovia et al., IEEE Electron Device Letters), and +0.12 V for 0.56 nm of its oxide (Zheng et al., IEEE Transactions on Electron Devices, 2022). No measured shift was compared for Ce.", "limits": "There is no silicon channel, gate metal or fixed charge, and the layer was put at the interface by hand. The potentials have no explicit long-range electrostatics. PET-MAD's energies favour large dipoles more than r²SCAN's do, so it probably exaggerates differences between layers. The slab's free faces can set its gap. The melt's height is fixed by an assumed volume for each oxide, which the added thickness mostly repeats.", "note": "This is one small glass. Its step scatters from glass to glass by 0.6 to 1.2 V, depending on the layer, so only the mean of many is a prediction. A state's shares are as the DFT code divides it among the atoms, and another division would give other shares.", "zero_of_the_shifts": "The blank only adds HfO₂ to HfO₂, which should shift nothing, yet its vacuum step lies 0.26 ± 0.05 V from that of the stack with no layer, for an unknown cause. So the zero of these shifts is unsure by about that much, and those from the blank were mostly more negative than the measured ones. This layer's mean shift is negative from the blank and positive from the stack with no layer, so the calculation doesn't show which way it moves a threshold.", "threshold_shift_of_all_cells_V": {"mean": -0.021, "standard_error": 0.073, "cells": 122, "mean_from_the_stack_with_no_layer": 0.248}, "r2SCAN": {"vacuum_step_hafnia_less_silica_eV": -0.453, "slab_gap_eV": 1.017, "highest_filled_state_shares": {"Si": 0.0, "O": 0.95, "Hf": 0.05, "Al": 0.0, "Ce": 0.0}, "lowest_empty_state_shares": {"Si": 0.0, "O": 0.03, "Hf": 0.0, "Al": 0.0, "Ce": 0.96}, "threshold_shift_V": -1.949, "largest_force_left_eV_per_angstrom": 0.102, "dopants": {"Al": {"effective_coordination_number": 4.45, "oxygen_bond_angstrom": 1.813, "share_of_its_oxygens_on_Si": 0.29, "share_of_its_oxygens_on_Hf": 0.81}, "Ce": {"effective_coordination_number": 3.91, "oxygen_bond_angstrom": 2.173, "share_of_its_oxygens_on_Si": 0.44, "share_of_its_oxygens_on_Hf": 0.67}}, "Si_O_Si_bridges": 42, "oxygens_on_one_Si": 12, "O_O_bonds": 0}, "structure_from_the_learned_potentials": {"cell_angstrom": [10.5, 10.5, 29.0], "elements": "Si O O O O O Si Si Si O O Si O O O O Si O Si O O Si Si O O O Si O O Si O O Si Si O Si O Si O O Si Si Si O O O O O Si O O O O O O O O O Si O O O Si O Si O Si O O O Si O Hf Hf Hf O O O O O O O O O O O O Hf Hf Hf O O Hf Hf Hf O Hf Hf O Hf Hf O O O O O Hf O O O Hf Hf O Hf O O O Hf O Hf O O O O O O O O Hf O O O O O O Hf Hf Hf O Hf O O O O Al O O O O O O Ce O Al O O Ce Al O Al O O O Al Al", "tags": "111000101110100101011000000101000111100011001001010100101011011010010101222211222112211111121122212121211122111121112212211112222212212122211122111111111111111111111", "positions_angstrom": [[9.94, 6.501, 10.972], [9.023, 5.512, 10.081], [4.706, 10.032, 10.174], [1.648, 9.165, 5.832], [3.771, 7.743, 5.454], [7.476, 1.032, 6.095], [2.878, 2.251, 12.635], [8.667, 5.42, 8.508], [5.926, 4.284, 12.889], [3.573, 9.097, 12.387], [5.497, 4.077, 11.301], [5.131, 8.196, 6.241], [10.387, 0.127, 10.377], [7.151, 5.95, 8.388], [3.136, 3.356, 7.397], [7.023, 5.484, 12.879], [9.757, 3.975, 6.486], [6.594, 2.901, 13.286], [4.71, 3.02, 7.369], [6.372, 1.534, 10.534], [1.841, 4.216, 9.655], [0.182, 9.459, 6.448], [2.316, 7.725, 6.15], [6.136, 0.165, 8.117], [9.752, 8.157, 6.111], [8.655, 4.036, 7.674], [6.038, 0.501, 6.557], [3.356, 2.292, 14.155], [9.465, 2.635, 5.68], [1.097, 4.081, 11.116], [4.958, 1.707, 6.431], [1.26, 6.576, 5.731], [10.224, 6.617, 6.296], [3.583, 9.068, 10.781], [2.857, 4.637, 18.756], [5.194, 2.667, 10.547], [1.809, 0.996, 12.572], [5.891, 5.716, 7.399], [1.317, 1.88, 8.699], [0.708, 3.971, 7.203], [6.145, 0.116, 9.748], [4.623, 5.797, 15.208], [0.189, 0.71, 8.858], [9.818, 6.382, 7.867], [0.84, 8.975, 12.42], [0.458, 9.828, 8.024], [9.933, 0.17, 5.732], [8.839, 9.765, 12.792], [9.016, 1.282, 6.448], [10.408, 2.996, 11.118], [6.062, 6.858, 6.225], [2.131, 9.517, 10.221], [9.345, 1.273, 8.069], [4.539, 5.926, 8.291], [3.759, 7.573, 10.153], [2.402, 7.455, 7.76], [10.453, 7.86, 10.246], [9.585, 5.311, 5.558], [0.662, 9.205, 10.815], [3.927, 2.052, 11.386], [4.741, 8.423, 7.812], [6.707, 8.127, 12.6], [7.695, 6.889, 13.142], [5.104, 2.772, 8.914], [7.367, 9.608, 12.166], [5.697, 9.625, 5.735], [1.774, 3.389, 8.268], [0.652, 5.596, 11.53], [5.662, 4.224, 6.799], [4.773, 4.725, 13.953], [3.788, 7.325, 8.567], [7.281, 9.72, 10.538], [4.484, 4.592, 23.106], [7.985, 9.845, 23.124], [6.234, 1.928, 22.009], [7.984, 0.813, 21.732], [2.804, 9.892, 19.349], [0.644, 5.542, 17.639], [6.236, 8.551, 23.494], [4.486, 3.34, 21.521], [7.988, 8.594, 21.539], [0.923, 9.845, 14.7], [1.838, 3.397, 16.326], [6.232, 5.74, 23.539], [6.231, 0.494, 23.546], [2.15, 3.695, 12.312], [5.926, 4.759, 19.249], [4.514, 8.652, 19.435], [4.322, 3.476, 19.41], [6.359, 6.384, 18.097], [1.235, 8.037, 17.591], [4.484, 0.812, 21.724], [1.114, 8.839, 19.548], [8.699, 2.033, 16.432], [4.484, 9.847, 23.121], [0.984, 0.814, 21.725], [0.984, 4.594, 23.112], [7.776, 3.663, 19.383], [4.487, 8.592, 21.538], [0.809, 10.164, 16.774], [7.983, 4.592, 23.11], [0.048, 10.121, 18.622], [2.734, 0.497, 23.542], [8.267, 1.377, 14.624], [6.088, 7.45, 19.864], [3.521, 10.118, 14.599], [2.736, 7.182, 22.019], [9.731, 3.3, 23.485], [2.726, 7.355, 19.813], [5.16, 10.384, 18.61], [2.614, 6.392, 17.865], [0.572, 3.46, 17.903], [9.737, 8.553, 23.495], [9.605, 6.933, 17.947], [5.49, 1.272, 15.519], [6.471, 9.18, 15.494], [7.985, 6.068, 21.726], [9.734, 1.931, 22.014], [10.016, 7.409, 19.752], [9.736, 7.184, 22.02], [2.736, 5.741, 23.539], [2.919, 2.0, 19.814], [9.656, 2.955, 19.288], [9.689, 3.834, 16.509], [8.3, 5.494, 18.489], [2.736, 3.301, 23.477], [0.98, 3.34, 21.528], [9.736, 0.496, 23.546], [2.734, 1.93, 22.008], [7.984, 3.341, 21.524], [4.661, 7.218, 14.459], [9.734, 5.741, 23.54], [0.986, 6.065, 21.725], [6.324, 2.147, 19.849], [0.985, 8.591, 21.538], [10.025, 8.356, 14.161], [0.984, 9.847, 23.12], [6.235, 7.183, 22.018], [6.233, 3.299, 23.479], [5.155, 9.042, 14.133], [4.444, 7.385, 17.844], [0.045, 1.493, 16.903], [4.486, 6.066, 21.721], [2.734, 8.553, 23.492], [7.782, 9.295, 16.612], [4.6, 2.208, 17.884], [9.519, 9.067, 16.105], [0.508, 6.699, 14.592], [2.702, 0.623, 16.903], [7.273, 2.822, 17.615], [5.773, 5.612, 16.324], [9.918, 1.595, 12.748], [10.468, 2.968, 13.975], [3.75, 1.181, 15.489], [7.66, 0.395, 17.372], [9.081, 7.03, 12.25], [1.099, 4.69, 15.004], [2.188, 9.9, 13.377], [8.275, 7.3, 14.558], [3.511, 0.835, 18.537], [7.77, 7.827, 17.607], [6.293, 0.051, 12.986], [3.133, 5.746, 15.938], [6.22, 1.32, 18.097], [6.553, 1.425, 14.172]]}, "structure_after_r2SCAN": {"cell_angstrom": [10.5, 10.5, 29.0], "elements": "Si O O O O O Si Si Si O O Si O O O O Si O Si O O Si Si O O O Si O O Si O O Si Si O Si O Si O O Si Si Si O O O O O Si O O O O O O O O O Si O O O Si O Si O Si O O O Si O Hf Hf Hf O O O O O O O O O O O O Hf Hf Hf O O Hf Hf Hf O Hf Hf O Hf Hf O O O O O Hf O O O Hf Hf O Hf O O O Hf O Hf O O O O O O O O Hf O O O O O O Hf Hf Hf O Hf O O O O Al O O O O O O Ce O Al O O Ce Al O Al O O O Al Al", "tags": "111000101110100101011000000101000111100011001001010100101011011010010101222211222112211111121122212121211122111121112212211112222212212122211122111111111111111111111", "positions_angstrom": [[10.004, 6.51, 10.93], [9.056, 5.518, 10.072], [4.79, 10.067, 10.182], [1.648, 9.165, 5.832], [3.771, 7.743, 5.454], [7.476, 1.032, 6.095], [3.012, 2.326, 12.584], [8.667, 5.42, 8.508], [6.032, 4.37, 12.771], [3.654, 9.147, 12.342], [5.681, 4.152, 11.172], [5.131, 8.196, 6.241], [10.441, 0.105, 10.366], [7.151, 5.95, 8.388], [3.136, 3.356, 7.397], [7.156, 5.539, 12.816], [9.757, 3.975, 6.486], [6.639, 2.984, 13.232], [4.71, 3.02, 7.369], [6.503, 1.576, 10.465], [1.849, 4.244, 9.63], [0.182, 9.459, 6.448], [2.316, 7.725, 6.15], [6.136, 0.165, 8.117], [9.752, 8.157, 6.111], [8.655, 4.036, 7.674], [6.038, 0.501, 6.557], [3.48, 2.421, 14.098], [9.465, 2.635, 5.68], [1.135, 4.079, 11.097], [4.958, 1.707, 6.431], [1.26, 6.576, 5.731], [10.224, 6.617, 6.296], [3.656, 9.099, 10.743], [2.939, 4.791, 18.521], [5.332, 2.714, 10.513], [1.986, 1.051, 12.457], [5.891, 5.716, 7.399], [1.317, 1.88, 8.699], [0.708, 3.971, 7.203], [6.219, 0.144, 9.73], [4.73, 5.913, 14.985], [0.189, 0.71, 8.858], [9.818, 6.382, 7.867], [0.968, 8.994, 12.34], [0.458, 9.828, 8.024], [9.933, 0.17, 5.732], [8.946, 9.816, 12.696], [9.016, 1.282, 6.448], [10.477, 2.968, 11.113], [6.062, 6.858, 6.225], [2.217, 9.552, 10.141], [9.345, 1.273, 8.069], [4.539, 5.926, 8.291], [3.804, 7.589, 10.149], [2.402, 7.455, 7.76], [10.569, 7.838, 10.181], [9.585, 5.311, 5.558], [0.762, 9.192, 10.745], [4.099, 2.126, 11.391], [4.741, 8.423, 7.812], [6.813, 8.19, 12.536], [7.79, 6.954, 13.093], [5.104, 2.772, 8.914], [7.474, 9.652, 12.086], [5.697, 9.625, 5.735], [1.774, 3.389, 8.268], [0.676, 5.583, 11.536], [5.662, 4.224, 6.799], [4.807, 4.86, 13.716], [3.788, 7.325, 8.567], [7.376, 9.735, 10.46], [4.636, 4.773, 22.768], [8.136, 10.025, 22.786], [6.386, 2.108, 21.671], [8.136, 0.993, 21.393], [2.978, 10.078, 19.16], [0.833, 5.726, 17.441], [6.388, 8.731, 23.155], [4.637, 3.52, 21.183], [8.14, 8.774, 21.2], [0.937, 10.072, 14.485], [2.077, 3.497, 16.242], [6.384, 5.92, 23.2], [6.383, 0.674, 23.207], [2.242, 3.737, 12.246], [6.055, 4.961, 18.934], [4.684, 8.836, 19.11], [4.501, 3.658, 19.09], [6.519, 6.576, 17.785], [1.457, 8.241, 17.283], [4.636, 0.992, 21.386], [1.284, 9.002, 19.244], [8.971, 2.322, 16.219], [4.636, 10.027, 22.783], [1.136, 0.994, 21.386], [1.136, 4.774, 22.773], [7.913, 3.878, 19.054], [4.638, 8.772, 21.199], [0.954, 10.366, 16.561], [8.135, 4.772, 22.771], [0.162, 10.264, 18.377], [2.886, 0.677, 23.204], [8.454, 1.498, 14.457], [6.222, 7.622, 19.547], [3.629, 10.257, 14.518], [2.888, 7.363, 21.68], [9.883, 3.481, 23.146], [2.904, 7.518, 19.496], [5.312, 10.579, 18.281], [2.763, 6.592, 17.603], [0.935, 3.709, 17.864], [9.889, 8.733, 23.156], [9.757, 7.142, 17.604], [5.666, 1.321, 15.431], [6.657, 9.306, 15.343], [8.137, 6.248, 21.388], [9.885, 2.111, 21.675], [10.188, 7.569, 19.412], [9.888, 7.364, 21.681], [2.888, 5.921, 23.201], [3.007, 2.224, 19.471], [9.793, 3.168, 18.936], [10.022, 4.073, 16.237], [8.443, 5.676, 18.121], [2.887, 3.481, 23.138], [1.132, 3.521, 21.189], [9.887, 0.676, 23.208], [2.886, 2.11, 21.669], [8.136, 3.521, 21.186], [4.772, 7.353, 14.277], [9.886, 5.921, 23.201], [1.138, 6.246, 21.387], [6.438, 2.36, 19.478], [1.137, 8.771, 21.199], [10.147, 8.393, 14.06], [1.136, 10.028, 22.782], [6.387, 7.363, 21.679], [6.385, 3.479, 23.14], [5.27, 9.182, 14.061], [4.601, 7.575, 17.511], [0.247, 1.686, 16.732], [4.638, 6.246, 21.382], [2.886, 8.733, 23.153], [7.956, 9.5, 16.469], [4.696, 2.389, 17.546], [9.682, 9.105, 15.99], [0.668, 6.831, 14.54], [2.828, 0.74, 16.738], [7.427, 3.06, 17.261], [5.923, 5.714, 16.041], [10.125, 1.498, 12.744], [10.679, 2.903, 13.931], [3.913, 1.341, 15.422], [7.882, 0.63, 17.121], [9.166, 7.11, 12.182], [1.257, 4.717, 14.869], [2.313, 9.977, 13.296], [8.401, 7.342, 14.497], [3.663, 0.998, 18.317], [7.902, 8.045, 17.446], [6.428, 0.143, 12.878], [3.26, 5.844, 15.719], [6.356, 1.522, 17.676], [6.723, 1.499, 14.079]]}, "run_times": ["melt and quench of 2 cells with the learned potential PET-MAD, 64 runs (165 atoms): 2,062 to 5,563 s each on 4 vCPUs (AMD EPYC, Intel Xeon).", "r²SCAN relaxation, 128 runs (165 atoms): 349 to 7,947 s each on 16 vCPUs (AMD EPYC, Intel Xeon).", "HSE06 single point, 4 runs (165 atoms): 695 to 924 s each on 16 vCPUs (AMD EPYC)."]}